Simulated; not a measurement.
{"formula": "Ho2Mn12P7", "space_group": "P-6", "property": "Bader charges", "method": {"name": "r²SCAN, with Bader's analysis of the density", "program": "our DFT code", "known_error": "In our tests on ten compounds of lanthanides with 4f in the core, our DFT code's charge on the lanthanide was 0.03 to 0.08 e higher than VASP's, and no other element's differed by more."}, "notes": ["Sites are numbered by element in the order of the structure's list, and are given only where an element's atoms differ by 0.05 e or more.", "A Bader charge is not an oxidation state: in a salt it's usually smaller, and in an alloy it also counts how the atoms share the space.", "Our own script averages the atoms' charges, and gives any maximum of the density on a bond between two like atoms of a non-metal or metalloid to those atoms.", "Electrons between the atoms, as in an electride, count as an atom's unless the density has a maximum there.", "The remaining notes are on the crystal's structure and ground state.", "Ho is calculated as trivalent, with its 4f electrons held in the core, so their moment and levels are left out. Its PAW file is pslibrary's, regenerated with an added f projector that was set by agreement with VASP.", "r²SCAN can give a metal moments that are too large, or that the real one lacks, and can choose the wrong order.", "r²SCAN's large moments on Mn made several metals' volumes over 5% too large in our tests."], "caution": "The crystal's structure or ground state is in some doubt; see the notes after the results.", "structure": {"cell": {"a": 9.625, "c": 3.663}, "sites": [["Ho", "1a", 0, 0, 0], ["Ho", "1d", "1/3", "2/3", 0.5], ["Mn", "3j", 0.0987, 0.3821, 0], ["Mn", "3j", 0.3915, 0.2179, 0], ["Mn", "3k", 0.0514, 0.7648, 0.5], ["Mn", "3k", 0.5352, 0.1043, 0.5], ["P", "1e", "2/3", "1/3", 0], ["P", "3j", 0.0838, 0.6209, 0], ["P", "3k", 0.2478, 0.0444, 0.5]], "relaxed_in": "r²SCAN", "starting_structure": "a calculated one from the Materials Project"}, "values": {"mean_charges_e": {"Ho": 1.59, "Mn": 0.58, "P": -1.45}, "charges_of_unlike_sites_e": {"Mn1": 0.52, "Mn2": 0.51, "Mn3": 0.45, "Mn4": 0.83, "P1": -1.29, "P2": -1.47, "P3": -1.48}, "mean_basin_volumes_Å3": {"Ho": 14.8, "Mn": 11.4, "P": 18.2}}, "ground_state": {"method": "r²SCAN", "program": "our DFT code", "energy_above_hull_meV_per_atom": 0, "magnetic_order_without_4f_moments": "antiferromagnetic"}, "notes_on_the_results": {"notes": ["The remaining notes are on the crystal's structure and ground state.", "A non-collinear magnetic order, of which none was calculated, is likely to be lower.", "In its magnetic order, a distortion strains the crystal by up to 0.3% and shifts atoms by up to 0.04 Å, which is averaged out in the structure that is given."]}, "run_times": {"this_property": ["Our DFT code, r²SCAN single point with Bader charges (42 atoms, 160 k-points, spin-polarised): 7.9 min on 16 vCPUs (AMD EPYC)."]}}